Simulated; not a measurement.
{"formula": "MgPt2B", "space_group": "P6_222", "property": "Bader charges", "method": {"name": "r²SCAN, with Bader's analysis of the density", "program": "our DFT code", "known_error": "In our tests on over 100 crystals, our DFT code's and VASP's mean charges of an element differed by 0.01 e in the median, and by about 0.3 e at most, in perchlorates, where our DFT code's match a calculation with all the electrons."}, "notes": ["A Bader charge is not an oxidation state: in a salt it's usually smaller, and in an alloy it also counts how the atoms share the space.", "Our own script averages the atoms' charges, and gives any maximum of the density on a bond between two like atoms of a non-metal or metalloid to those atoms.", "Electrons between the atoms, as in an electride, count as an atom's unless the density has a maximum there.", "The values leave out spin–orbit coupling."], "structure": {"cell": {"a": 5.221, "c": 7.573}, "sites": [["Mg", "3c", 0.5, 0, 0], ["Pt", "6i", 0.1477, 0.2954, 0], ["B", "3d", 0.5, 0, 0.5]], "relaxed_in": "r²SCAN", "starting_structure": "a calculated one, made by putting other elements into a structure from the Materials Project or the Crystallography Open Database and relaxing it with the learned potential PET-OMat"}, "values": {"mean_charges_e": {"Mg": 1.68, "Pt": -1.06, "B": 0.45}, "mean_basin_volumes_Å3": {"Mg": 6.0, "Pt": 23.3, "B": 7.0}}, "ground_state": {"method": "r²SCAN", "program": "our DFT code", "energy_above_hull_meV_per_atom": 52, "magnetic_order": "none"}, "run_times": {"this_property": ["Our DFT code, r²SCAN single point with Bader charges (12 atoms, 700 k-points): 47 s on 4 vCPUs (AMD EPYC)."]}}